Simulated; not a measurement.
{"formula": "La7CoBr12", "space_group": "R-3", "property": "electric field gradients and quadrupole couplings", "method": {"name": "r²SCAN+rVV10", "program": "dft", "known_error": "In our tests on 74 crystals, none a known magnet or with a U, 83 quadrupole couplings lay typically 10% from the measured ones, but small ones can be far off, and in four salts with nearly degenerate d orbitals Fe's Mössbauer splittings were mostly 1.6 to 3 times too large."}, "notes": ["The gradients are for atoms at rest. Vzz is the tensor's principal value of largest size. A coupling is the size of eQVzz/h, for the isotope's tabulated quadrupole moment Q (Stone, IAEA, INDC(NDS)-0833, 2021). A site's number counts its element's sites in the structure's order.", "The remaining notes are on the crystal's structure and ground state.", "Without a U, the gap in r²SCAN+rVV10 of a compound with moments on an open d shell can be several times too narrow.", "r²SCAN+rVV10 can choose the wrong magnetic order, or give one to a crystal that really has none."], "caution": "Some of these results are doubtful; see the notes after them.", "structure": {"cell": {"a": 15.274, "c": 10.161}, "sites": [["La", "3a", 0, 0, 0], ["La", "18f", 0.0421, 0.1629, 0.3375], ["Co", "3b", 0, 0, 0.5], ["Br", "18f", 0.0259, 0.5883, 0.1615], ["Br", "18f", 0.05, 0.1912, 0.849]], "relaxed_in": "r²SCAN+rVV10", "starting_structure": "a calculated one from the Alexandria database"}, "values": {"sites": {"La1": {"Vzz_1e21_V_per_m2": -2.46, "asymmetry": 0.27, "isotope": "139La", "quadrupole_coupling_size_MHz": 12.3, "highest_NQR_line_MHz": 2.61}, "La2": {"Vzz_1e21_V_per_m2": -7.78, "asymmetry": 0.26, "isotope": "139La", "quadrupole_coupling_size_MHz": 38.7, "highest_NQR_line_MHz": 8.25}, "Co": {"Vzz_1e21_V_per_m2": -8.59, "asymmetry": 0.53, "isotope": "59Co", "quadrupole_coupling_size_MHz": 87.3, "highest_NQR_line_MHz": 18.2}, "Br1": {"Vzz_1e21_V_per_m2": -8.07, "asymmetry": 0.92, "isotope": "79Br", "quadrupole_coupling_size_MHz": 60.2, "highest_NQR_line_MHz": 34.1}, "Br2": {"Vzz_1e21_V_per_m2": 1.57, "asymmetry": 0.6, "Vzz_axis": "towards a neighbouring La", "isotope": "79Br", "quadrupole_coupling_size_MHz": 11.7, "highest_NQR_line_MHz": 6.19}}}, "ground_state": {"method": "r²SCAN+rVV10", "program": "dft", "energy_above_hull_meV_per_atom": 28, "magnetic_order": "antiferromagnetic", "kind_of_order_is_decided_in_this_method": false}, "notes_on_the_results": {"notes": ["By Löwdin's projections, Br1's p orbital along the axis of Vzz holds 1.87 electrons, and the two across it 1.76 each on average; Br2's p orbital along the axis of Vzz holds 1.78 electrons, and the two across it 1.79 each on average. These counts move charge from anions to cations, so they compare only between sites with like neighbours, and to about 0.03 electron. In our tests an imbalance of under 0.2 electron followed the gradient poorly.", "The gradients are those of the magnetic state, whose order, uneven filling of the orbitals or slight distortion can give a site a gradient or an asymmetry that the structure's symmetry forbids. Where it makes a site's atoms differ, the largest is given. Vzz runs from +1.52 to +1.57 at Br2 and from −7.78 to −4.08 at La2. An NQR line leaves out the hyperfine field of that order, which would split it.", "Where the asymmetry is near 1, Vzz's sign and axis say little.", "The remaining notes are on the crystal's structure and ground state.", "A distortion to a lower symmetry strains the crystal by up to 1.2% and shifts atoms by up to 0.08 Å, which is averaged out in the structure that is given."]}, "run_times": {"this_property": ["r²SCAN+rVV10 single point with electric field gradients (40 atoms, 32 k-points, spin-polarised): 9.2 min on 16 vCPUs (Intel Xeon).", "r²SCAN+rVV10 single point (40 atoms, 32 k-points, spin-polarised): 4.9 min on 16 vCPUs (AMD EPYC).", "Together these used 3.7 vCPU-hours."]}}